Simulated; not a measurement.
{"material": "amorphous Si₆₆La₃₄ oxynitride with 15% N", "nominal_atomic_percent": {"La": 12.58, "N": 9.45, "O": 53.55, "Si": 24.42}, "how_its_cells_were_made": "The learned potential PET-MAD-S 1.6 cooled 6 melts of about 100 atoms (starting temperature 3900 to 4400 K) at 85 to 97 K/ps, with its pressure corrected to DFT's, to 45% of their starting temperature, and then to 300 K in a few ps. VASP, in r²SCAN+rVV10 without spin, then relaxed each glass's atoms and volume at 0 K. Springs kept the hot anions from pairing. So fast a quench leaves more disorder than a real glass has, and the composition may really crystallise or unmix.", "cell": "Number 2 of 6. One cell's values scatter about the glass's.", "atoms_in_the_cell": {"La": 12, "N": 10, "O": 53, "Si": 25}, "structure": {"method": "A learned potential's quench, last relaxed in r²SCAN+rVV10 by our DFT code.", "cubic_cell_side_angstrom": 11.158, "positions_angstrom": {"La": [[3.94, 9.57, 0.13], [1.3, 4.47, 0.19], [11.02, 5.43, 4.8], [11.03, 1.73, 5.08], [0.44, 0.67, 9.37], [7.52, 3.44, 8.54], [7.29, 6.58, 2.98], [9.78, 7.29, 11.05], [6.08, 7.56, 8.56], [7.95, 10.97, 8.85], [2.99, 10.52, 3.82], [6.16, 1.65, 1.3]], "N": [[3.54, 8.3, 4.88], [5.94, 8.36, 6.12], [9.31, 1.53, 9.86], [5.55, 7.99, 3.21], [3.56, 4.99, 10.1], [8.83, 0.47, 4.8], [5.12, 5.4, 7.59], [2.65, 3.95, 7.54], [5.98, 10.14, 1.51], [4.34, 3.77, 5.37]], "O": [[4.34, 9.43, 8.83], [1.92, 2.53, 1.21], [10.73, 9.61, 7.37], [7.75, 9.4, 3.5], [10.61, 0.89, 0.96], [1.0, 10.7, 5.3], [6.96, 9.3, 10.23], [6.26, 1.78, 5.15], [3.02, 6.14, 1.33], [8.39, 10.72, 0.82], [6.86, 10.84, 6.55], [1.14, 8.12, 5.88], [8.53, 2.34, 1.57], [5.23, 2.66, 2.95], [8.83, 5.15, 8.12], [2.09, 0.21, 10.87], [6.83, 3.49, 10.87], [0.55, 6.76, 1.14], [7.25, 6.04, 10.06], [6.06, 0.93, 9.64], [10.12, 10.17, 2.85], [7.96, 8.09, 1.18], [4.07, 1.91, 10.93], [4.92, 3.05, 8.68], [1.46, 3.57, 5.06], [5.51, 6.06, 4.87], [1.99, 10.07, 7.7], [0.59, 1.97, 7.28], [3.54, 0.79, 8.58], [9.53, 3.49, 5.36], [10.56, 9.5, 0.15], [10.14, 3.59, 0.48], [8.69, 5.9, 4.79], [5.51, 10.45, 4.27], [8.12, 1.68, 7.15], [10.95, 6.13, 9.48], [2.43, 5.83, 5.63], [6.99, 4.22, 5.93], [7.87, 4.0, 3.3], [0.11, 4.61, 7.35], [8.39, 8.66, 7.9], [2.44, 8.73, 1.76], [4.24, 10.6, 6.43], [4.6, 7.45, 10.72], [3.57, 1.36, 4.57], [10.37, 4.42, 2.82], [5.6, 5.49, 0.96], [10.24, 6.98, 6.97], [1.53, 6.94, 3.53], [0.99, 3.04, 9.51], [8.27, 5.19, 1.14], [3.6, 0.39, 1.76], [9.49, 8.9, 5.25]], "Si": [[2.75, 4.19, 5.83], [4.83, 2.35, 4.48], [5.09, 7.66, 4.83], [1.1, 3.39, 7.93], [5.65, 9.97, 5.89], [6.94, 5.04, 0.1], [1.89, 7.23, 1.92], [8.24, 4.32, 4.87], [4.65, 1.65, 9.42], [2.79, 1.31, 0.7], [3.58, 10.46, 7.89], [7.29, 9.48, 0.64], [0.97, 9.62, 6.49], [10.29, 5.73, 8.06], [9.99, 10.54, 1.23], [9.58, 8.49, 6.84], [9.06, 10.1, 4.15], [9.08, 3.91, 1.98], [6.17, 9.52, 3.07], [2.28, 7.32, 5.0], [4.21, 6.0, 0.13], [7.55, 1.0, 5.78], [4.0, 4.47, 8.54], [9.6, 2.04, 0.26], [5.47, 4.89, 6.02]]}}, "density": {"method": "The volume that VASP's r²SCAN+rVV10 gave after the learned potential's quench.", "known_error": "It was 4% from the measured density (root mean square) in 45 oxide glasses and dense films.", "g_per_cm3": 4.01}, "thermal_conductivity": {"method": "Calculated by the harmonic theory of Allen and Feldman, in r²SCAN+rVV10 without spin, by our plane-wave PAW DFT code. That relaxed the cell's atoms again at its volume, to 0.003 eV/Å, and found its force constants by perturbation theory, at 500 eV and Γ. They were interpolated to 4×4×4 wavevectors, with the long-ranged forces of the Born charges. A mode's diffusivity sums its couplings to the others by the heat flux, and we gave that sum's delta function a Gaussian's standard deviation of 1.3 meV, which is four spacings of the lower half of the modes. The modes have Bose–Einstein statistics, and the structure is frozen at every temperature. Anharmonicity, the long free paths of sound waves, any electrons' heat and a film's interfaces are left out.", "known_error": "It usually reads low, and it failed its check on films. For about 55 bulk oxide glasses at room temperature, it gave a median 0.8 of the measured value, and 0.65 to 1.1 for eight in ten. About a quarter of those were measured as diffusivities, which we multiplied by our own heat capacities. For 19 oxide and nitride films the median was 0.8 too, but that range was 0.5 to 1.6, and it predicted the changes between one laboratory's films no better than assuming none. In–Zn and In–Ga–Zn oxides read 0.45 to 0.75, and no oxide of Hf or Zr could be checked. Other temperatures are nearly unchecked, and the cold values can be much lower still, as Si₃N₄'s was at 100 K.", "at_300_k_w_per_m_k": 0.677, "along_x_y_and_z_at_300_k_w_per_m_k": [0.646, 0.714, 0.67], "by_temperature_w_per_m_k": {"100 K": 0.343, "150 K": 0.469, "200 K": 0.559, "250 K": 0.626, "300 K": 0.677, "400 K": 0.747, "500 K": 0.791, "600 K": 0.819}}, "dielectric_response": {"method": "Perturbation theory in r²SCAN+rVV10 by our DFT code, on a shifted 2×2×2 mesh, with the ions' part from the harmonic modes at Γ. One soft mode can dominate that part in a cell.", "known_error": "These weren't themselves checked against measurements. In 356 oxide cells both constants were a median 2% above those of a method in VASP, whose static constant erred by about 25% against measured oxides. That one was 1.6 to 1.8 times too high for five of nine films with much La or Zr, and only 0.4 to 0.6 of the four highest measured constants, those of Nb₂O₅, SrTa₂O₆, LaLuO₃ and a bismuth borate.", "electronic_dielectric_constant": 3.2, "static_dielectric_constant": 11.3, "mean_born_charges_e": {"La": 4.0, "N": -2.35, "O": -2.0, "Si": 3.26}}, "run_times": ["r²SCAN+rVV10 relaxation, perturbation theory with a field and Allen–Feldman sums in our DFT code (100 atoms): 502 s on 16 vCPUs (AMD EPYC)."]}